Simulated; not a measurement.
{"formula": "Li2B4O7", "space_group": "I4_1cd", "property": "relaxed structure and ground state", "method": {"name": "B3LYP", "program": "dft", "in_general": "The crystal is relaxed with density functional theory in a plane-wave PAW code, using B3LYP, a hybrid functional that was fitted to molecules, with a fifth of exact exchange, with spin. DFT starts from a learned potential's guess (PET-MAD or PET-OMat) where that lies near the starting structure, and from the starting structure too where the guess goes far. A few collinear magnetic orders are tried wherever a moment survives, and the relaxation keeps the starting symmetry unless such an order lowers it. All this is at 0 K, for perfectly ordered crystals, without zero-point energy, spin–orbit coupling, a Hubbard U or long-range dispersion forces. Here r²SCAN relaxes each crystal first and searches its magnetic orders. B3LYP then relaxes it again on a coarser k-mesh, and its energy is corrected to the usual mesh by the change that r²SCAN shows between the two. In HSE06, where we tested it, that leaves an error of about 2 meV per atom in an insulator, and up to 20 in a metal. Where both functionals give a crystal no moments and a gap of over 0.15 eV, and r²SCAN shows that the coarser mesh displaces its structure, that is corrected in the same way."}, "structure": {"cell": {"a": 9.519, "c": 10.95}, "sites": [["Li", "16b", 0.1734, 0.185, 0], ["B", "16b", 0.0454, 0.1143, 0.7555], ["B", "16b", 0.0765, 0.3307, 0.622], ["O", "8a", 0, 0, 0.1813], ["O", "16b", 0.0651, 0.3472, 0.1009], ["O", "16b", 0.0779, 0.1731, 0.3237], ["O", "16b", 0.1242, 0.2229, 0.6915]], "relaxed_in": "B3LYP", "starting_structure": "a measured one from the Crystallography Open Database", "before_relaxation": {"space_group": "I4_1cd", "cell": {"a": 9.479, "c": 10.29}, "sites": [["Li", "16b", 0.1497, 0.1651, 0], ["B", "16b", 0.0537, 0.1125, 0.7316], ["B", "16b", 0.0861, 0.3319, 0.5999], ["O", "8a", 0, 0, 0.1492], ["O", "16b", 0.0568, 0.3438, 0.0803], ["O", "16b", 0.0671, 0.1776, 0.3054], ["O", "16b", 0.1372, 0.2183, 0.6645]]}}, "values": {"volume_Å3_per_atom": 9.54, "density_g_per_cm3": 2.26, "formation_energy_eV_per_atom": -2.656, "band_gap_eV": 7.63, "least_direct_gap_eV": 7.69, "magnetic_order": "none"}, "measured": ["Measured at an unlisted temperature: a = 9.479 Å and c = 10.290 Å (Muradyan et al., Kristallografiya 34, 1400, 1989; COD 1511473). The relaxed volume is 7.3% larger. In the measured cell, the relaxed fractional coordinates put every atom within 0.36 Å of its measured place."], "notes_on_the_results": {"notes": ["Relaxed Li₂B₄O₇: space group I4_1cd, 52 atoms in the primitive cell, 9.54 Å³ per atom, 2.26 g/cm³", "Neighbours: Li has 4 O at 1.96 to 2.16 Å [LiO₄, with angles of 68 to 141°]. B1 has 4 O at 1.43 to 1.53 Å. B2 has 3 O (1 at 1.36, 1 at 1.37 and 1 at 1.38 Å). O1 has 2 B at 1.43 Å (110° apart). O2 has 2 B at 1.38 and 1.53 Å (119° apart) and 2 Li at 2.00 and 2.16 Å. O3 and O4 have 2 B at 1.36 to 1.50 Å (116 to 129° apart) and 1 Li at 1.96 to 1.98 Å. The shortest Li–Li distance is 3.05 Å.", "Formation energy: −2.656 eV per atom, from bcc Li (space group Im-3m), α-rhombohedral B (space group R-3m) and O₂ molecules.", "Magnetism: no moments.", "r²SCAN had relaxed the crystal to 8.98 Å³ per atom.", "Band gap (B3LYP): 7.63 eV, indirect, from the zone-boundary point k = (0, 0, 1) to Γ. The least direct gap is 7.69 eV, at Γ. On this structure r²SCAN's gap is 6.13 eV, and its least direct gap is 6.18 eV. Here k is in the reciprocal axes of the conventional cell."]}, "run_times": {"this_calculation": ["The learned potential PET-MAD, first guess at the structure, which DFT may not use (52 atoms): 11 s on 4 vCPUs (Intel Xeon).", "r²SCAN single point, 2 runs (52 atoms): 14 s (5×5×5 k-mesh) and 20 s (3×3×3 k-mesh, spin-polarised) on 16 vCPUs (AMD EPYC).", "r²SCAN single point, 2 runs (52 atoms): 9 s (2×2×2 k-mesh) and 33 s (5×5×5 k-mesh) on 4 vCPUs (Intel Xeon).", "r²SCAN relaxation (52 atoms, 3×3×3 k-mesh, 5 steps): 90 s on 4 vCPUs (Intel Xeon 6975P-C).", "B3LYP relaxation (52 atoms, 2×2×2 k-mesh, 8 steps): 3.6 min on 16 vCPUs (AMD EPYC).", "r²SCAN single point with band energies, 2 runs (52 atoms, 3×3×3 k-mesh): 29 s (bands at 12 k-points) and 43 s (bands at 37 k-points) on 16 vCPUs (Intel Xeon).", "B3LYP single point (52 atoms, 16 k-points): 2.5 min on 16 vCPUs (Intel Xeon).", "Together these used 2.3 vCPU-hours."]}}